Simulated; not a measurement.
{"material": "amorphous SiO₂/largely crystalline HfO₂ with an oxide layer of 75% Gd and 25% V", "family": "dipole layers between amorphous silica and largely crystalline hafnia", "design": {"dopant": "V", "codopant": "Gd", "share": 75}, "added_cations_1e14_per_cm2": {"Gd": 5.44, "V": 1.81}, "method": "Learned potentials made this structure. NEP89 quenched the two films, and PET-MAD relaxed them, and then, with every mass set to 25 u, melted the middle of the stack at 5000 K, held it at 3200 K for 4.5 ps, cooled it to 1400 K in 9 ps and then to 100 K, and relaxed it. r²SCAN in VASP at 420 eV (PAW, Γ point, dipole correction) then relaxed it for up to 12 steps, towards 0.12 eV/Å. Atoms tagged 0 stayed where the potentials put them, and those tagged 2 moved as one body. A threshold shift is the vacuum step of a blank, which is the same stack with a layer of HfO₂, less this stack's. The learned potential is poor for open 4f shells, so it melted Y in place of Gd, and only the DFT relaxation tells the two apart. There Gd is trivalent, with its 4f electrons held in the core, so their levels are left out of the gap. Our DFT code has no PAW file of Eu, Gd or Yb with 4f in the core, so VASP calculated these cells. The undoped ones are our DFT code's.", "check_against_measurements": "This method missed its check: for six elements, differences between mean shifts were 0.32 V off, where 0.25 was allowed and predicting no change gives 0.44. That supports a large change's direction, and not its size. The other quantities are unchecked. Measured with Gd alone, in other stacks: about −0.35 V from a cap of unknown dose, though +0.11 V without the gate's silicon overlayer (Caraveo-Frescas et al., Applied Physics Letters, 2012). No measured shift was compared for V.", "limits": "There is no silicon channel, gate metal or fixed charge, and the layer was put at the interface by hand. The potentials have no explicit long-range electrostatics. PET-MAD's energies favour large dipoles more than r²SCAN's do, so it probably exaggerates differences between layers. The slab's free faces can set its gap. The melt's height is fixed by an assumed volume for each oxide, which the added thickness mostly repeats.", "note": "This is one small glass. Its step scatters from glass to glass by 0.6 to 1.2 V, depending on the layer, so only the mean of many is a prediction. A state's shares are of its weight inside VASP's PAW spheres, and another division would give other shares.", "zero_of_the_shifts": "The blank only adds HfO₂ to HfO₂, which should shift nothing, yet its vacuum step lies 0.26 ± 0.05 V from that of the stack with no layer, for an unknown cause. So the zero of these shifts is unsure by about that much, and those from the blank were mostly more negative than the measured ones.", "threshold_shift_of_all_cells_V": {"mean": -0.349, "standard_error": 0.066, "cells": 128, "mean_from_the_stack_with_no_layer": -0.084}, "r2SCAN": {"vacuum_step_hafnia_less_silica_eV": -1.197, "slab_gap_eV": 2.208, "highest_filled_state_shares": {"Si": 0.0, "O": 0.9, "Hf": 0.05, "V": 0.01, "Gd": 0.04}, "lowest_empty_state_shares": {"Si": 0.0, "O": 0.13, "Hf": 0.03, "V": 0.82, "Gd": 0.02}, "threshold_shift_V": -0.176, "largest_force_left_eV_per_angstrom": 0.094, "dopants": {"Gd": {"effective_coordination_number": 5.19, "oxygen_bond_angstrom": 2.301, "share_of_its_oxygens_on_Si": 0.47, "share_of_its_oxygens_on_Hf": 0.32}, "V": {"effective_coordination_number": 4.3, "oxygen_bond_angstrom": 1.78, "share_of_its_oxygens_on_Si": 0.3, "share_of_its_oxygens_on_Hf": 0.3}}, "Si_O_Si_bridges": 43, "oxygens_on_one_Si": 10, "O_O_bonds": 0}, "structure_from_the_learned_potentials": {"cell_angstrom": [10.5, 10.5, 29.0], "elements": "Si Si Si O Si O Si O O O O Si Si Si Si O O Si O Si Si O O Si O Si O O Si O O Si O Si O Si Si O Si Si Si O O O O O O O O Si O O O O Si O O O O O O O O O O O O O O O O O O Hf Hf O O O O O O O O O Hf O O O O O O O O Hf O O O Hf O Hf O O Hf O Hf Hf Hf O O O Hf O O Hf Hf O O Hf O O Hf Hf O O O Hf Hf O O Hf Hf O Hf O O O O Hf Hf O O Hf O O V O Gd Gd Gd O O O Gd O O Gd O O O V O O Gd O O O", "tags": "1011110001110111010111011010011010000100011100000101010010010000010101112111121121112221222121112212112211222222221122221121211112112121121212211111111111111111111111", "positions_angstrom": [[3.67, 5.462, 13.271], [4.583, 10.281, 5.951], [4.384, 6.138, 10.375], [0.474, 6.274, 15.033], [8.127, 9.377, 12.992], [8.255, 3.828, 9.912], [7.96, 3.932, 8.337], [3.571, 0.845, 5.193], [2.392, 4.998, 7.455], [10.475, 3.917, 13.752], [5.69, 6.715, 9.555], [8.57, 6.545, 11.768], [2.43, 1.911, 5.71], [2.501, 0.873, 10.984], [4.707, 3.014, 10.317], [2.948, 0.483, 9.504], [4.439, 0.126, 7.554], [0.482, 5.454, 13.628], [9.932, 1.533, 7.209], [7.617, 3.726, 11.381], [9.988, 10.452, 10.649], [4.473, 4.045, 13.417], [4.771, 2.489, 8.732], [2.721, 10.036, 13.648], [4.379, 4.539, 10.195], [3.667, 1.329, 8.356], [4.285, 6.37, 11.987], [2.744, 3.464, 5.282], [8.448, 7.494, 6.508], [8.854, 9.093, 14.435], [3.985, 0.359, 14.415], [3.612, 7.319, 6.238], [2.044, 5.424, 13.092], [7.721, 10.218, 5.77], [0.664, 5.128, 5.589], [2.115, 6.365, 8.287], [6.062, 6.389, 7.977], [6.119, 2.866, 11.208], [2.249, 4.91, 5.83], [8.604, 1.15, 8.063], [9.87, 1.815, 5.606], [3.094, 6.615, 9.562], [10.352, 8.984, 9.989], [8.923, 6.735, 10.19], [9.361, 3.34, 5.268], [0.924, 1.578, 5.141], [7.606, 2.42, 7.878], [9.434, 7.773, 7.786], [8.337, 8.736, 5.468], [9.985, 7.544, 9.277], [4.711, 6.505, 7.116], [3.54, 2.21, 11.191], [7.852, 10.403, 7.382], [9.114, 10.271, 12.01], [9.651, 4.77, 6.012], [9.295, 4.494, 7.584], [0.694, 6.508, 9.018], [6.132, 10.405, 5.424], [3.072, 6.178, 5.182], [7.495, 5.285, 11.888], [4.128, 8.732, 5.652], [7.008, 7.414, 7.202], [8.808, 6.131, 5.678], [6.715, 4.896, 7.966], [2.352, 7.602, 7.248], [0.872, 0.812, 10.981], [8.712, 0.802, 5.026], [1.671, 3.48, 18.295], [2.51, 1.845, 7.337], [9.078, 0.79, 9.572], [7.923, 7.96, 12.201], [8.47, 2.882, 12.421], [8.645, 1.724, 23.9], [3.239, 6.955, 19.803], [8.279, 10.42, 19.653], [6.677, 8.434, 16.479], [9.334, 1.992, 15.22], [8.615, 3.475, 21.946], [5.109, 1.562, 16.455], [2.363, 1.122, 16.474], [0.961, 8.71, 23.974], [4.474, 8.778, 20.23], [7.256, 1.667, 20.09], [1.986, 5.259, 20.074], [4.77, 5.212, 22.43], [8.649, 8.716, 23.91], [8.612, 10.463, 21.954], [1.769, 6.842, 18.062], [5.89, 3.465, 22.134], [3.4, 1.716, 23.912], [8.618, 6.974, 21.945], [4.506, 1.736, 20.28], [0.645, 6.968, 22.145], [3.11, 3.491, 19.835], [6.895, 2.847, 14.369], [9.808, 5.235, 20.303], [3.401, 8.707, 23.9], [7.359, 6.965, 23.527], [1.978, 1.759, 20.152], [10.025, 5.22, 22.432], [3.037, 8.504, 13.984], [6.933, 3.349, 18.301], [7.354, 3.47, 23.526], [3.366, 6.946, 21.952], [8.462, 6.966, 19.871], [3.024, 10.396, 19.914], [10.025, 8.715, 22.443], [3.36, 10.469, 21.956], [3.361, 3.456, 21.946], [3.399, 5.203, 23.906], [10.026, 1.718, 22.439], [0.958, 1.718, 23.969], [0.956, 5.218, 23.964], [7.357, 10.467, 23.534], [5.598, 8.848, 18.084], [4.234, 0.094, 18.28], [0.638, 3.468, 22.148], [2.11, 10.463, 23.544], [6.21, 8.713, 23.958], [0.639, 10.465, 22.16], [8.329, 3.419, 19.795], [5.754, 5.087, 18.514], [6.204, 5.216, 23.956], [1.963, 8.556, 19.997], [8.646, 5.224, 23.897], [0.536, 5.163, 18.678], [5.714, 1.763, 18.613], [4.675, 6.936, 18.343], [4.424, 3.532, 18.305], [2.109, 6.96, 23.537], [0.518, 8.673, 18.512], [7.273, 5.326, 19.851], [4.769, 1.717, 22.436], [9.704, 8.736, 20.201], [6.207, 1.723, 23.959], [9.757, 1.678, 20.273], [7.21, 8.44, 19.439], [4.777, 8.711, 22.434], [0.534, 1.759, 18.726], [5.884, 10.466, 22.15], [1.511, 10.449, 18.54], [2.109, 3.464, 23.535], [5.891, 6.962, 22.136], [4.504, 5.203, 20.309], [8.844, 3.268, 14.264], [6.83, 6.79, 14.351], [5.536, 1.702, 13.359], [6.11, 4.85, 14.922], [2.227, 7.411, 15.776], [6.781, 0.069, 18.259], [9.598, 6.852, 18.179], [6.643, 5.687, 16.875], [10.238, 10.451, 15.467], [9.729, 3.481, 18.365], [8.467, 4.703, 15.117], [8.328, 7.018, 15.839], [3.085, 10.363, 12.084], [4.068, 9.039, 16.41], [4.066, 6.226, 14.698], [3.835, 0.444, 16.37], [0.625, 8.75, 16.497], [6.651, 10.069, 13.276], [5.397, 8.358, 14.598], [9.94, 6.213, 12.589], [9.599, 0.076, 18.108], [1.273, 0.035, 14.035]]}, "structure_after_r2SCAN": {"cell_angstrom": [10.5, 10.5, 29.0], "elements": "Si Si Si O Si O Si O O O O Si Si Si Si O O Si O Si Si O O Si O Si O O Si O O Si O Si O Si Si O Si Si Si O O O O O O O O Si O O O O Si O O O O O O O O O O O O O O O O O O Hf Hf O O O O O O O O O Hf O O O O O O O O Hf O O O Hf O Hf O O Hf O Hf Hf Hf O O O Hf O O Hf Hf O O Hf O O Hf Hf O O O Hf Hf O O Hf Hf O Hf O O O O Hf Hf O O Hf O O V O Gd Gd Gd O O O Gd O O Gd O O O V O O Gd O O O", "tags": "1011110001110111010111011010011010000100011100000101010010010000010101112111121121112221222121112212112211222222221122221121211112112121121212211111111111111111111111", "positions_angstrom": [[3.61, 5.522, 13.234], [4.583, 10.281, 5.951], [4.38, 6.155, 10.36], [0.408, 6.372, 14.994], [8.067, 9.458, 12.901], [8.249, 3.841, 9.912], [7.96, 3.932, 8.337], [3.571, 0.845, 5.193], [2.392, 4.998, 7.455], [10.437, 4.008, 13.71], [5.696, 6.717, 9.554], [8.514, 6.613, 11.728], [2.43, 1.911, 5.71], [2.466, 0.898, 10.927], [4.691, 3.037, 10.304], [2.917, 0.483, 9.464], [4.439, 0.126, 7.554], [0.422, 5.545, 13.59], [9.932, 1.533, 7.209], [7.605, 3.767, 11.379], [9.979, 10.481, 10.625], [4.4, 4.094, 13.377], [4.771, 2.489, 8.732], [2.634, 10.065, 13.487], [4.341, 4.557, 10.178], [3.667, 1.329, 8.356], [4.265, 6.407, 11.964], [2.744, 3.464, 5.282], [8.448, 7.494, 6.508], [8.805, 9.179, 14.337], [3.874, 0.412, 14.252], [3.612, 7.319, 6.238], [1.987, 5.518, 13.052], [7.721, 10.218, 5.77], [0.664, 5.128, 5.589], [2.115, 6.365, 8.287], [6.062, 6.389, 7.977], [6.097, 2.931, 11.205], [2.249, 4.91, 5.83], [8.604, 1.15, 8.063], [9.87, 1.815, 5.606], [3.097, 6.638, 9.547], [10.338, 9.0, 9.991], [8.903, 6.745, 10.155], [9.361, 3.34, 5.268], [0.924, 1.578, 5.141], [7.606, 2.42, 7.878], [9.434, 7.773, 7.786], [8.337, 8.736, 5.468], [9.986, 7.558, 9.273], [4.711, 6.505, 7.116], [3.518, 2.22, 11.165], [7.852, 10.403, 7.382], [9.104, 10.344, 11.983], [9.651, 4.77, 6.012], [9.295, 4.494, 7.584], [0.698, 6.52, 9.026], [6.132, 10.405, 5.424], [3.072, 6.178, 5.182], [7.458, 5.336, 11.864], [4.128, 8.732, 5.652], [7.008, 7.414, 7.202], [8.808, 6.131, 5.678], [6.715, 4.896, 7.966], [2.352, 7.602, 7.248], [0.841, 0.874, 10.92], [8.712, 0.802, 5.026], [1.566, 3.745, 18.081], [2.51, 1.845, 7.337], [9.049, 0.801, 9.568], [7.869, 8.052, 12.087], [8.456, 2.942, 12.435], [8.514, 1.998, 23.662], [3.101, 7.218, 19.592], [8.155, 10.672, 19.442], [6.557, 8.693, 16.311], [9.313, 2.213, 15.333], [8.484, 3.749, 21.708], [4.976, 1.816, 16.146], [2.174, 1.287, 16.187], [0.829, 8.984, 23.735], [4.36, 9.063, 19.988], [7.149, 1.938, 19.838], [1.871, 5.5, 19.879], [4.638, 5.486, 22.192], [8.518, 8.99, 23.671], [8.481, 10.737, 21.716], [1.668, 7.093, 17.951], [5.758, 3.74, 21.895], [3.268, 1.991, 23.674], [8.487, 7.248, 21.706], [4.402, 2.014, 20.048], [0.514, 7.243, 21.906], [3.001, 3.757, 19.603], [6.9, 3.014, 14.362], [9.69, 5.51, 20.086], [3.27, 8.981, 23.662], [7.228, 7.239, 23.288], [1.869, 2.038, 19.915], [9.894, 5.494, 22.193], [2.93, 8.547, 13.87], [6.816, 3.633, 18.091], [7.222, 3.744, 23.288], [3.235, 7.22, 21.714], [8.347, 7.225, 19.654], [2.914, 10.682, 19.687], [9.894, 8.989, 22.205], [3.228, 10.743, 21.717], [3.229, 3.731, 21.708], [3.268, 5.477, 23.668], [9.895, 1.992, 22.2], [0.827, 1.992, 23.73], [0.825, 5.492, 23.726], [7.226, 10.741, 23.296], [5.478, 9.108, 17.895], [4.116, 0.416, 18.054], [0.506, 3.742, 21.909], [1.979, 10.738, 23.305], [6.079, 8.987, 23.72], [0.507, 10.739, 21.922], [8.214, 3.687, 19.575], [5.645, 5.368, 18.361], [6.073, 5.49, 23.717], [1.86, 8.85, 19.795], [8.515, 5.498, 23.659], [0.429, 5.417, 18.489], [5.617, 2.038, 18.384], [4.541, 7.191, 18.141], [4.325, 3.812, 18.08], [1.978, 7.234, 23.299], [0.408, 8.961, 18.344], [7.165, 5.588, 19.673], [4.637, 1.991, 22.198], [9.58, 8.987, 20.006], [6.075, 1.997, 23.721], [9.64, 1.945, 20.043], [7.103, 8.692, 19.222], [4.646, 8.985, 22.195], [0.427, 2.033, 18.513], [5.753, 10.741, 21.911], [1.407, 10.731, 18.331], [1.978, 3.738, 23.297], [5.76, 7.236, 21.897], [4.378, 5.475, 20.091], [8.788, 3.419, 14.282], [6.78, 6.948, 14.226], [5.433, 1.883, 13.401], [6.077, 5.03, 14.892], [2.179, 7.507, 15.707], [6.644, 0.324, 18.074], [9.511, 7.116, 17.992], [6.619, 6.004, 16.802], [10.197, 10.645, 15.292], [9.624, 3.753, 18.176], [8.436, 4.916, 15.05], [8.325, 7.255, 15.732], [3.051, 10.31, 11.937], [3.939, 9.271, 16.287], [4.02, 6.298, 14.643], [3.695, 0.653, 16.17], [0.556, 8.935, 16.347], [6.606, 10.165, 13.187], [5.325, 8.525, 14.431], [9.88, 6.322, 12.57], [9.493, 0.27, 17.936], [1.2, 0.136, 13.806]]}, "run_times": ["melt and quench of 2 cells with the learned potential PET-MAD, 64 runs (166 atoms): 2,123 to 7,068 s each on 4 vCPUs (AMD EPYC, Intel Xeon).", "r²SCAN relaxation in VASP, 128 runs (166 atoms): 1,186 to 7,533 s each on 16 vCPUs (AMD EPYC, Intel Xeon).", "HSE06 single point in VASP, 4 runs (166 atoms): 1,596 to 2,105 s each on 16 vCPUs (AMD EPYC)."]}